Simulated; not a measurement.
{"formula": "Ce2RuRh3P4", "space_group": "P-4m2", "property": "plasma frequency and Fermi velocity", "method": {"name": "r²SCAN", "program": "The DFT code and BoltzTraP2 26.3.1", "known_error": "In our tests on 28 metals, its plasma frequencies missed the measured ones by 13% in the median and were mostly too high, most of all in the magnets Fe and FeSn, at 1.7 and 2.6 times the measured."}, "notes": ["BoltzTraP2 interpolated the bands from 2023 irreducible k-points. The sums over the Fermi surface are at 300 K, without spin–orbit coupling, averaged over magnetic domains. The plasma frequency is Drude's, unscreened. All electrons are taken to have one mean free path λ, which isn't calculated. Correlations that make electrons heavier are left out.", "These are the figures of the magnetic order that is given, and can change much with that order.", "Where Ce's 4f states lie at the Fermi level, their correlation can make the real velocity and plasma frequency far lower.", "The remaining notes are on the crystal's structure and ground state.", "r²SCAN leaves the 4f electron of trivalent Ce at the Fermi level, which can make an insulator a metal. A partly filled 4f shell has several states in r²SCAN, and a calculation can end in one that is up to 0.1 eV per atom above the lowest.", "r²SCAN can give a metal moments that are too large, or that the real one lacks, and can choose the wrong order."], "values": {"plasma_frequency_eV": 2.12, "rms_fermi_velocity_1e5_m_per_s": 2.12, "resistivity_times_mean_free_path_1e-16_ohm_m2": 27.6, "lowest_plasma_frequency_eV": 2.03, "highest_plasma_frequency_eV": 2.16, "resistivity_times_mean_free_path_along_best_axis_1e-16_ohm_m2": 26.9, "resistivity_times_mean_free_path_along_worst_axis_1e-16_ohm_m2": 29.3}, "structure": {"cell": {"a": 4.165, "c": 9.444}, "sites": [["Ce", "2g", 0, 0.5, 0.2593], ["Ru", "1a", 0, 0, 0], ["Rh", "1b", 0.5, 0.5, 0], ["Rh", "2g", 0, 0.5, 0.6119], ["P", "1c", 0.5, 0.5, 0.5], ["P", "1d", 0, 0, 0.5], ["P", "2g", 0, 0.5, 0.8665]], "relaxed_in": "r²SCAN", "starting_structure": "a calculated one from the Alexandria database"}, "ground_state": {"method": "r²SCAN", "program": "dft", "energy_above_hull_meV_per_atom": 0, "magnetic_order": "antiferromagnetic"}, "notes_on_the_results": {"notes": ["The plasma frequency is 2.16 eV in the ab plane and 2.03 along c, with a root mean square of 2.12. On their own k-mesh, these sums have 0.63 states per eV and atom at the Fermi level.", "The resistivity times λ is 26.9 × 10⁻¹⁶ Ω m² in the ab plane and 29.3 along c, with a harmonic mean of 27.6."]}, "run_times": {"this_property": ["r²SCAN single point with band energies, 14 runs (20 atoms, 288 k-points, spin-polarised): from 74 s (bands at 405 k-points) to 5.6 min (bands at 320 k-points) on 16 vCPUs, summing to 44 min.", "BoltzTraP2, band interpolation and Boltzmann transport, 5 runs (20 atoms, 18 bands): from 3 s (50 irreducible k-points) to 25 s (2,023 irreducible k-points) on 4 vCPUs (Intel Xeon), summing to 42 s.", "Together these used 12 vCPU-hours."]}}